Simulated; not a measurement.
{"formula": "RbTiF4", "space_group": "Cmcm", "property": "electric field gradients and quadrupole couplings", "method": {"name": "r²SCAN+U (U = 1.4 eV on Ti)", "program": "dft", "known_error": "In our tests on 74 crystals, none a known magnet or with a U, 83 quadrupole couplings lay typically 10% from the measured ones, but small ones can be far off, and in four salts with nearly degenerate d orbitals Fe's Mössbauer splittings were mostly 1.6 to 3 times too large."}, "notes": ["The gradients are for atoms at rest. Vzz is the tensor's principal value of largest size. A coupling is the size of eQVzz/h, for the isotope's tabulated quadrupole moment Q (Stone, IAEA, INDC(NDS)-0833, 2021). A site's number counts its element's sites in the structure's order.", "The gradients are those of the magnetic state, whose order, uneven filling of the orbitals or slight distortion can give a site a gradient or an asymmetry that the structure's symmetry forbids. Where it makes a site's atoms differ, the largest is given. An NQR line leaves out the hyperfine field of that order, which would split it.", "The remaining notes are on the crystal's structure and ground state.", "In our tests on five chlorides and bromides, the gap in r²SCAN with a U was up to 1.5 eV too narrow. We have tested no fluoride, whose gap may be several eV too narrow.", "r²SCAN+U can choose the wrong magnetic order, or give one to a crystal that really has none.", "A U can give moments to a compound with one d electron that really has none, as it does the metal SrVO₃, and VO₂, whose ions really pair."], "caution": "The crystal's structure or ground state is in some doubt; see the notes after the results.", "values": {"sites": {"Rb": {"Vzz_1e21_V_per_m2": -3.75, "asymmetry": 0.29, "isotope": "87Rb", "quadrupole_coupling_size_MHz": 12.1, "highest_NQR_line_MHz": 6.14}, "Ti": {"Vzz_1e21_V_per_m2": 3.1, "asymmetry": 0.01, "Vzz_axis": "towards a neighbouring F", "isotope": "49Ti", "quadrupole_coupling_size_MHz": 18.5, "highest_NQR_line_MHz": 3.96}, "F1": {"Vzz_1e21_V_per_m2": 8.69, "asymmetry": 0.43}, "F2": {"Vzz_1e21_V_per_m2": 7.99, "asymmetry": 0.58}, "F3": {"Vzz_1e21_V_per_m2": 3.14, "asymmetry": 0.09}}}, "structure": {"cell": {"a": 4.076, "b": 12.609, "c": 7.955}, "sites": [["Rb", "4c", 0, 0.2721, 0.25], ["Ti", "4a", 0, 0, 0], ["F", "4b", 0, 0.5, 0], ["F", "4c", 0, 0.0346, 0.25], ["F", "8f", 0, 0.1477, 0.5461]], "relaxed_in": "r²SCAN+U (U = 1.4 eV on Ti)", "starting_structure": "a calculated one, made by putting other elements into a structure from the Materials Project or the Crystallography Open Database and relaxing it with the learned potential PET-OMat"}, "ground_state": {"method": "r²SCAN+U", "program": "dft", "energy_above_hull_meV_per_atom": 0, "magnetic_order": "antiferromagnetic"}, "notes_on_the_results": {"notes": ["Among the atoms of Ti, Vzz lies along 2 different directions.", "The remaining notes are on the crystal's structure and ground state.", "The electrons with a U may settle in several states, and this is the lowest that a search found in this cell."]}, "run_times": {"this_property": ["r²SCAN+U single point with electric field gradients (24 atoms, 150 k-points, spin-polarised): 33 s on 16 vCPUs (AMD EPYC)."]}}